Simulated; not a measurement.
{"formula": "BiCu2RuO6", "space_group": "C2/c", "property": "magnetic ground state among collinear orders", "method": {"name": "r²SCAN+U (U = 3 eV on Cu)", "program": "dft", "known_error": "It can choose the wrong order, or give one to a crystal that really has none, and on three antiferromagnets of divalent Cu in our tests, r²SCAN with a U made the strongest coupling 1.3 to 1.9 times the measured one. Its competing phases and elements may have used any of our builds. Put on one zero, their energies agreed within 0.13 meV per atom in nine of ten, but about one magnetic run in fifty ended in another state."}, "notes": ["The moments are spins alone, and a site's is that within a sphere whose radius is about 0.4 of its atom's shortest bond. That holds only a third to three quarters of a 4d or 5d ion's spin.", "A label such as O1 counts that element's sites, in the structure's order.", "The values with spin–orbit coupling rest on a further run, with no atom moved and the spins started along c. All the others leave it out.", "The magnetic orders were compared without spin–orbit coupling, which is strong on Ru, and can change which is lowest.", "Where Cu is beyond divalent, the gap and the moments can be false: r²SCAN with a U gave both to LaCuO₃, whose films are paramagnetic metals (Wang et al., arXiv:2504.07369, 2025)."], "caution": "Some of these results are doubtful; see the notes after them.", "values": {"magnetic_order": "ferrimagnetic", "kind_of_order_is_decided_in_this_method": true, "net_moment_μB_per_formula_unit": 1.0, "magnetisation_T": 0.091, "site_moments_μB": {"Cu": -0.59, "Ru": 1.41, "O1": 0.05, "O3": 0.03}, "with_spin_orbit": {"sizes_of_spin_moments_μB": {"Cu": 0.59, "Ru": 1.4}, "net_spin_moment_μB_per_formula_unit": 0.99}, "without_it_on_the_same_k_points": {"sizes_of_spin_moments_μB": {"Cu": 0.59, "Ru": 1.41}, "net_spin_moment_μB_per_formula_unit": 1.0}, "list_of_orders": [{"order": "the ground state's order (spins opposed in all of the Cu–Ru pairs at 3.23 Å, none of the Cu–Cu pairs at 3.35 Å and all of the Cu–Ru pairs at 3.61 Å)", "energy_meV_per_magnetic_atom": -103}, {"order": "spins opposed in all of the Cu–Ru pairs at 3.23 Å, half of the Cu–Cu pairs at 3.35 Å and half of the Cu–Ru pairs at 3.61 Å", "energy_meV_per_magnetic_atom": -88}, {"order": "spins opposed in all of the Cu–Ru pairs at 3.23 Å, none of the Cu–Cu pairs at 3.35 Å and half of the Cu–Ru pairs at 3.61 Å", "energy_meV_per_magnetic_atom": -86}, {"order": "parallel spins (0.7 μB on Cu)", "energy_meV_per_magnetic_atom": 0}]}, "structure": {"cell": {"a": 8.789, "b": 10.65, "c": 5.486, "beta": 91.93}, "sites": [["Bi", "4e", 0, 0.1438, 0.25], ["Cu", "8f", 0.1969, 0.4104, 0.3058], ["Ru", "4e", 0, 0.6881, 0.25], ["O", "8f", 0.1085, 0.2943, 0.0677], ["O", "8f", 0.1251, 0.1808, 0.6072], ["O", "8f", 0.1434, 0.4365, 0.6522]], "relaxed_in": "r²SCAN+U (U = 3 eV on Cu)", "starting_structure": "a calculated one from the Alexandria database"}, "ground_state": {"method": "r²SCAN+U", "program": "dft", "energy_above_hull_meV_per_atom": 127}, "notes_on_the_results": {"notes": ["By their coarse meshes of k-points, the list's energies can be several meV off.", "The crystal's relaxation moved far from the starting structure.", "Spins are opposed in all of the Cu–Ru pairs at 3.21 Å and in none of the Cu–Cu pairs at 3.34 Å.", "This is the lowest state found from 26 collinear starts. The list's distances and energies, per Cu or Ru atom, are from rougher runs with fewer k-points, on the structure relaxed from parallel spins. With the two compared states relaxed and with the full k-points, this state lies 115 meV per Cu or Ru atom below parallel spins. The list leaves out further states, from −82 up. In the list, the state at 0 is a metal.", "The electrons with a U may settle in several states, and this is the lowest that a search found in this cell.", "The crystal has moments on Ru, which has no U, and in our tests on such compounds the gap in r²SCAN+U was typically a third of HSE06's."]}}